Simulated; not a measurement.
{"formula": "Cs3CaHg2Br9", "space_group": "P-3m1", "property": "orbital make-up of the electronic states", "method": {"name": "r²SCAN+rVV10, with Löwdin's projections of the states", "program": "our DFT code", "known_error": "In our tests on 61 crystals, our DFT code and VASP agreed within 0.05 eV on a centre and 1 point on a share nine times in ten, but another choice of orbitals often changes a share by 10 to 60% of itself, and typically moves a centre by 0.1 eV, or by 0.3 for an early metal's d and 0.7 for a metal's p."}, "notes": ["Our DFT code projects the states on free atoms' orbitals, made orthogonal by Löwdin's method, and our own script averages over energy, so counts and shares are approximate.", "A shell's centre is the mean energy of the middle 80% of its filled states, over all its element's atoms, and its marks are the means around their 10% and 90% points. Its count includes its share of the bonds, so a formally empty shell has one too.", "Energies are from the valence-band top, and states are counted down to −17 eV. A shell may have gaps between its marks, so its centre is a mean and needn't be a level. Weight in a distant band can pull a mark far out, and the centre too.", "The shares of the highest filled and the lowest empty state are means over any states that are degenerate with them. Those within 0.3 eV can differ, since a flatter band nearby can outweigh that state.", "The empty d shell of Ca is projected on for the shares, and not for the counts.", "The empty d shell of Cs isn't projected on, so the other atoms' shares take in part of that weight.", "The d shell of Ca is wide enough to take in part of the neighbours' states, so its weight in the filled states can be too high.", "These states are calculated without spin–orbit coupling, which would split Br 4p, Cs 5p and Hg 5d."], "caution": "Some of these results are doubtful; see the notes after them.", "structure": {"cell": {"a": 7.9, "c": 9.676}, "sites": [["Cs", "1a", 0, 0, 0], ["Cs", "2d", "1/3", "2/3", 0.3307], ["Ca", "1b", 0, 0, 0.5], ["Hg", "2d", "1/3", "2/3", 0.8366], ["Br", "3e", 0.5, 0, 0], ["Br", "6i", 0.1686, 0.8314, 0.6688]], "relaxed_in": "r²SCAN+rVV10", "starting_structure": "a calculated one from the Alexandria database"}, "values": {"filled_shells": {"Cs 5p": {"electrons_per_atom": 6.0, "centre_eV": -6.81, "lower_mark_eV": -6.9, "upper_mark_eV": -6.8}, "Hg 5d": {"electrons_per_atom": 10.0, "centre_eV": -5.72, "lower_mark_eV": -6.2, "upper_mark_eV": -4.5}, "Br 4p": {"electrons_per_atom": 5.7, "centre_eV": -1.34, "lower_mark_eV": -3.3, "upper_mark_eV": -0.5}}, "shares_within_0.3_eV_of_the_valence_band_top_percent": {"Br 4p": 85, "Hg 5d": 12, "Ca 3d": 2, "the rest": 2}, "shares_within_0.3_eV_of_the_conduction_band_bottom_percent": {"Br 4p": 24, "the rest": 76}, "shares_of_the_highest_filled_state_percent": {"Br 4p": 87, "Hg 5d": 12, "the rest": 1}, "shares_of_the_lowest_empty_state_percent": {"Br 4p": 18, "the rest": 82}}, "ground_state": {"method": "r²SCAN+rVV10", "program": "our DFT code", "energy_above_hull_meV_per_atom": 20, "magnetic_order": "none"}, "notes_on_the_results": {"notes": ["The highest energy at which Cs 5p holds most of the states is −6.76 eV, and the next band begins 0.50 eV above that.", "The rest of the states lies in shells that aren't named, such as most elements' outer s, or in no orbital, as between the atoms. At the conduction-band bottom it is so large that the named shells are a poor description. Most metals' empty p shells aren't projected on, so their neighbours' counts and shares take in part of that weight.", "The remaining notes are on the crystal's structure and ground state.", "At its size, the gap in r²SCAN+rVV10 is typically 20 to 40% too narrow, by our tests, and can be under half the real one."]}, "run_times": {"this_property": ["Our DFT code, r²SCAN+rVV10 single point with density of states, 2 runs (15 atoms, 75 k-points, 384-point k-mesh for the density of states): 13 to 38 s each on 16 vCPUs.", "Of these, the runs added for the analysis of the shells (methods run: r²SCAN+rVV10) used 10 vCPU-minutes.", "Of these, the runs added for the analysis of the band edges (methods run: r²SCAN+rVV10) used 3.5 vCPU-minutes.", "A calculation may also rest on runs that weren't added for it."]}}